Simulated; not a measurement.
{"material": "amorphous SiO₂/largely crystalline HfO₂ with an oxide layer of 50% Rb and 50% Sr, at 10.9×10¹⁴ cations/cm²", "family": "thinner and thicker dipole layers between amorphous silica and largely crystalline hafnia", "design": {"dopant": "Rb", "codopant": "Sr", "share": 50, "cations": 12}, "added_cations_1e14_per_cm2": {"Rb": 5.44, "Sr": 5.44}, "method": "Learned potentials made this structure. NEP89 quenched the two films, and PET-MAD relaxed them, and then, with every mass set to 25 u, melted the middle of the stack at 5000 K, held it at 3200 K for 4.5 ps, cooled it to 1400 K in 9 ps and then to 100 K, and relaxed it. r²SCAN at 500 eV (PAW, Γ point, dipole correction) then relaxed it for up to 12 steps, towards 0.12 eV/Å. Atoms tagged 0 stayed where the potentials put them, and those tagged 2 moved as one body. The undoped stacks' and crystalline oxides' values were calculated beforehand in the DFT code, with the same PAW files. A threshold shift is the vacuum step of a blank, which is the same stack with a layer of HfO₂, less this stack's. The blank's layer has as many cations as this one. What HSE06 adds to the blank is taken from a blank with eight. No cell was tested for whether bonds still join the silica to the hafnia.", "check_against_measurements": "At this dose the method failed its check. With La, Al and Y, mean shifts from the blank were 0.37 V off, where predicting no shift gives 0.29, though the three came out in the measured order. From the stack with no layer, which wasn't the check's zero, they were 0.20 V off. The measured values were interpolated or scaled from other doses, and the other elements and quantities are unchecked at this one. No measured shift was compared for Rb. Measured with Sr alone, in other stacks: the most negative of five caps of unknown dose (Kirsch et al., Applied Physics Letters, 2008), whose shifts were 0.25 to 0.6 V in size (Sivasubramani et al., VLSI Symposium 2007).", "limits": "There is no silicon channel, gate metal or fixed charge, and the layer was put at the interface by hand. The potentials have no explicit long-range electrostatics. PET-MAD's energies favour large dipoles more than r²SCAN's do, so it probably exaggerates differences between layers. The slab's free faces can set its gap. The melt's height is fixed by an assumed volume for each oxide, which the added thickness mostly repeats.", "note": "This is one small glass. Its step scatters from glass to glass by 0.6 to 1.2 V, depending on the layer, so only the mean of many is a prediction. A state's shares are as the DFT code divides it among the atoms, and another division would give other shares.", "zero_of_the_shifts": "The blank only adds HfO₂ to HfO₂, which should shift nothing, yet its vacuum step lies 0.41 ± 0.05 V from that of the stack with no layer, for an unknown cause. So the zero of these shifts is unsure by about that much, and those from the blank were mostly more negative than the measured ones.", "threshold_shift_of_all_cells_V": {"mean": -2.36, "standard_error": 0.113, "cells": 120, "mean_from_the_stack_with_no_layer": -1.944}, "r2SCAN": {"vacuum_step_hafnia_less_silica_eV": -0.065, "slab_gap_eV": 3.248, "highest_filled_state_shares": {"O": 0.89, "Si": 0.0, "Hf": 0.0, "Rb": 0.02, "Sr": 0.08}, "lowest_empty_state_shares": {"O": 0.44, "Si": 0.03, "Hf": 0.02, "Rb": 0.17, "Sr": 0.34}, "threshold_shift_V": -1.73, "largest_force_left_eV_per_angstrom": 0.119, "dopants": {"Rb": {"effective_coordination_number": 4.86, "oxygen_bond_angstrom": 2.877, "share_of_its_oxygens_on_Si": 0.32, "share_of_its_oxygens_on_Hf": 0.59}, "Sr": {"effective_coordination_number": 4.37, "oxygen_bond_angstrom": 2.456, "share_of_its_oxygens_on_Si": 0.37, "share_of_its_oxygens_on_Hf": 0.53}}, "Si_O_Si_bridges": 45, "oxygens_on_one_Si": 6, "O_O_bonds": 0}, "structure_from_the_learned_potentials": {"cell_angstrom": [10.5, 10.5, 31.0], "elements": "O O O O O O O O O O Si O O Si O Si O Si Si Si O O Si O Si Si O O O O O O O O O Si Si Si Si O O O O Si Si Si Si O O O O O O Si O Si Si Si O Si Si O O O Si O O O O O O O O O Hf O O Hf O O O O Hf Hf O Hf Hf O O O O O O O Hf Hf Hf O O O Hf O O O O Hf O O O O O Hf Hf O O O O Hf O O O Hf Hf O O Hf Hf O O O Hf O Hf O O Hf Hf O Hf O Hf O O O O O Rb O Sr O O Rb Sr O Sr Sr Rb O Rb Rb O Sr O Sr Rb", "tags": "111111010110011001101100110001111110100000001100101011010100010101000000212212122222111121121111122112211112221212222211212122112222211111212211111111111111111111111", "positions_angstrom": [[3.768, 9.314, 12.511], [3.964, 6.672, 12.86], [9.525, 10.131, 10.904], [1.447, 0.405, 9.942], [9.574, 3.668, 10.464], [1.603, 5.81, 11.902], [4.453, 9.65, 6.913], [9.48, 3.608, 13.237], [8.537, 1.467, 6.464], [9.483, 6.105, 11.352], [4.725, 8.099, 12.418], [7.376, 3.233, 5.151], [0.946, 4.693, 7.153], [3.917, 2.589, 12.477], [6.078, 0.261, 10.826], [6.876, 3.673, 9.075], [5.668, 2.308, 6.676], [6.675, 1.192, 12.038], [1.63, 1.969, 10.393], [7.638, 4.477, 6.192], [7.412, 4.819, 10.131], [6.989, 2.131, 9.495], [7.037, 1.801, 5.936], [3.736, 7.984, 8.972], [9.547, 2.806, 11.872], [10.462, 10.294, 9.623], [4.227, 7.091, 6.565], [0.634, 2.072, 6.745], [2.06, 8.692, 7.046], [10.105, 10.231, 13.541], [3.064, 2.138, 11.146], [5.439, 7.684, 10.976], [8.162, 1.852, 11.914], [0.51, 2.073, 11.607], [0.362, 8.21, 12.018], [10.15, 5.696, 7.177], [0.221, 6.608, 12.341], [1.544, 3.213, 7.482], [5.978, 0.838, 9.323], [6.539, 0.26, 5.559], [0.088, 8.867, 8.879], [5.784, 6.479, 8.542], [7.687, 3.846, 7.69], [4.573, 2.698, 7.802], [7.174, 9.151, 13.741], [4.736, 6.953, 9.706], [0.469, 8.68, 7.297], [9.09, 5.178, 6.052], [6.694, 0.199, 13.331], [5.279, 3.87, 8.717], [7.723, 9.199, 15.22], [10.352, 9.984, 6.521], [3.485, 1.913, 13.824], [9.686, 9.335, 12.299], [9.738, 0.863, 8.651], [3.207, 5.616, 11.872], [5.798, 6.813, 6.934], [9.06, 5.152, 10.114], [4.536, 1.378, 8.758], [9.944, 0.983, 7.051], [3.575, 8.362, 7.383], [8.264, 8.616, 12.64], [6.461, 5.6, 6.105], [3.771, 4.23, 12.514], [6.073, 9.755, 6.776], [5.593, 2.435, 12.256], [9.519, 5.755, 8.67], [6.605, 8.215, 6.624], [3.15, 3.108, 7.142], [6.627, 10.364, 8.192], [1.504, 2.949, 9.07], [10.481, 7.232, 6.78], [4.696, 1.315, 24.031], [2.988, 5.844, 18.042], [1.194, 8.036, 25.421], [1.191, 9.29, 23.838], [8.229, 10.335, 20.094], [6.443, 5.451, 24.321], [4.652, 10.368, 20.076], [1.196, 6.564, 24.033], [6.442, 4.077, 25.791], [8.19, 9.292, 23.838], [9.943, 5.453, 24.321], [4.696, 2.784, 25.423], [1.244, 5.627, 20.178], [1.16, 4.453, 21.769], [9.77, 1.248, 20.402], [9.867, 5.325, 22.262], [8.193, 6.567, 24.031], [4.73, 5.231, 20.164], [2.594, 3.092, 21.13], [1.197, 4.038, 23.841], [7.844, 5.038, 20.054], [6.441, 10.394, 22.104], [3.023, 6.725, 19.758], [1.291, 9.164, 21.596], [3.151, 1.284, 20.371], [2.945, 1.637, 25.848], [2.943, 4.078, 25.799], [10.163, 1.75, 18.55], [8.361, 4.072, 21.654], [9.939, 1.638, 25.848], [2.945, 6.888, 25.849], [6.42, 5.002, 22.178], [9.863, 8.569, 17.831], [6.452, 6.476, 20.562], [1.226, 0.321, 20.37], [6.443, 9.328, 25.796], [8.194, 1.32, 24.022], [4.694, 6.566, 24.029], [3.052, 0.028, 22.181], [9.941, 0.202, 24.322], [4.491, 4.055, 21.718], [6.442, 6.886, 25.848], [9.943, 6.888, 25.847], [4.7, 9.291, 23.836], [4.691, 4.039, 23.84], [2.943, 0.202, 24.321], [2.953, 8.002, 21.661], [10.284, 3.09, 21.121], [1.193, 1.315, 24.038], [4.726, 9.06, 21.662], [4.695, 8.036, 25.421], [9.877, 10.479, 22.187], [2.944, 9.329, 25.79], [8.194, 2.786, 25.417], [6.437, 1.02, 20.169], [7.916, 2.291, 20.855], [8.194, 4.044, 23.835], [6.448, 1.635, 25.845], [8.193, 8.036, 25.422], [9.942, 4.08, 25.792], [6.446, 0.199, 24.32], [2.976, 5.321, 22.269], [10.102, 5.664, 17.796], [10.098, 7.186, 19.147], [8.283, 8.999, 21.623], [6.404, 1.381, 18.29], [1.194, 2.788, 25.425], [6.495, 7.843, 22.014], [2.944, 5.45, 24.325], [9.938, 9.329, 25.793], [10.118, 8.079, 21.274], [5.009, 2.348, 20.838], [10.447, 6.504, 13.914], [2.827, 1.765, 18.503], [4.883, 3.862, 17.763], [8.055, 7.603, 19.927], [1.177, 10.266, 17.937], [1.56, 8.166, 19.453], [4.92, 7.732, 19.91], [7.048, 9.048, 17.832], [10.131, 8.523, 15.421], [5.932, 8.1, 13.543], [2.024, 0.025, 13.485], [1.265, 3.89, 18.478], [4.411, 0.738, 16.23], [1.765, 9.628, 15.711], [8.112, 3.494, 17.968], [8.502, 1.468, 15.086], [3.815, 5.77, 10.371], [6.545, 4.892, 13.12], [7.226, 4.522, 15.201], [9.458, 4.9, 15.302], [3.125, 7.174, 15.654]]}, "structure_after_r2SCAN": {"cell_angstrom": [10.5, 10.5, 31.0], "elements": "O O O O O O O O O O Si O O Si O Si O Si Si Si O O Si O Si Si O O O O O O O O O Si Si Si Si O O O O Si Si Si Si O O O O O O Si O Si Si Si O Si Si O O O Si O O O O O O O O O Hf O O Hf O O O O Hf Hf O Hf Hf O O O O O O O Hf Hf Hf O O O Hf O O O O Hf O O O O O Hf Hf O O O O Hf O O O Hf Hf O O Hf Hf O O O Hf O Hf O O Hf Hf O Hf O Hf O O O O O Rb O Sr O O Rb Sr O Sr Sr Rb O Rb Rb O Sr O Sr Rb", "tags": "111111010110011001101100110001111110100000001100101011010100010101000000212212122222111121121111122112211112221212222211212122112222211111212211111111111111111111111", "positions_angstrom": [[3.909, 9.434, 12.395], [3.826, 6.788, 12.76], [9.568, 10.12, 10.91], [1.462, 0.415, 9.933], [9.519, 3.579, 10.339], [1.61, 5.684, 11.79], [4.453, 9.65, 6.913], [9.352, 3.646, 13.074], [8.537, 1.467, 6.464], [9.497, 6.016, 11.323], [4.739, 8.125, 12.36], [7.376, 3.233, 5.151], [0.946, 4.693, 7.153], [3.918, 2.616, 12.486], [6.092, 0.227, 10.807], [6.876, 3.673, 9.075], [5.668, 2.308, 6.676], [6.673, 1.105, 12.057], [1.635, 1.979, 10.392], [7.638, 4.477, 6.192], [7.403, 4.814, 10.128], [6.983, 2.13, 9.478], [7.037, 1.801, 5.936], [3.736, 7.984, 8.972], [9.496, 2.755, 11.777], [10.477, 10.297, 9.62], [4.227, 7.091, 6.565], [0.634, 2.072, 6.745], [2.06, 8.692, 7.046], [10.145, 10.101, 13.519], [3.06, 2.176, 11.146], [5.468, 7.664, 10.945], [8.135, 1.794, 11.854], [0.492, 2.082, 11.584], [0.384, 8.117, 11.923], [10.15, 5.696, 7.177], [0.265, 6.517, 12.26], [1.544, 3.213, 7.482], [5.978, 0.838, 9.323], [6.539, 0.26, 5.559], [0.088, 8.867, 8.879], [5.784, 6.479, 8.542], [7.687, 3.846, 7.69], [4.573, 2.698, 7.802], [7.233, 9.033, 13.676], [4.74, 6.948, 9.696], [0.469, 8.68, 7.297], [9.09, 5.178, 6.052], [6.769, 0.111, 13.338], [5.279, 3.87, 8.717], [7.846, 8.977, 15.122], [10.352, 9.984, 6.521], [3.393, 1.99, 13.823], [9.716, 9.242, 12.259], [9.738, 0.863, 8.651], [3.227, 5.61, 11.822], [5.798, 6.813, 6.934], [9.056, 5.101, 10.082], [4.536, 1.378, 8.758], [9.944, 0.983, 7.051], [3.575, 8.362, 7.383], [8.272, 8.53, 12.515], [6.461, 5.6, 6.105], [3.878, 4.266, 12.48], [6.073, 9.755, 6.776], [5.58, 2.336, 12.303], [9.519, 5.755, 8.67], [6.605, 8.215, 6.624], [3.15, 3.108, 7.142], [6.627, 10.364, 8.192], [1.504, 2.949, 9.07], [10.481, 7.232, 6.78], [4.932, 1.346, 23.674], [3.178, 5.849, 17.822], [1.429, 8.067, 25.064], [1.427, 9.321, 23.481], [8.45, 10.362, 19.745], [6.678, 5.482, 23.963], [4.888, 10.385, 19.706], [1.432, 6.595, 23.676], [6.678, 4.108, 25.434], [8.426, 9.323, 23.481], [10.179, 5.484, 23.964], [4.931, 2.815, 25.065], [1.394, 5.673, 19.857], [1.382, 4.458, 21.42], [9.992, 1.269, 20.022], [10.106, 5.328, 21.918], [8.429, 6.598, 23.674], [5.014, 5.234, 19.811], [2.839, 3.139, 20.744], [1.432, 4.07, 23.484], [8.139, 5.117, 19.762], [6.674, 10.436, 21.744], [3.246, 6.706, 19.558], [1.532, 9.207, 21.248], [3.395, 1.319, 20.022], [3.181, 1.668, 25.491], [3.179, 4.109, 25.442], [10.346, 1.744, 18.144], [8.604, 4.083, 21.322], [10.174, 1.669, 25.491], [3.181, 6.919, 25.492], [6.658, 5.017, 21.834], [10.082, 8.644, 17.677], [6.689, 6.502, 20.278], [1.455, 0.386, 20.034], [6.678, 9.359, 25.439], [8.43, 1.351, 23.665], [4.929, 6.598, 23.672], [3.292, 0.075, 21.817], [10.177, 0.233, 23.964], [4.732, 4.069, 21.356], [6.678, 6.917, 25.491], [10.179, 6.919, 25.49], [4.935, 9.322, 23.479], [4.926, 4.07, 23.483], [3.179, 0.233, 23.964], [3.195, 8.042, 21.388], [10.518, 3.124, 20.7], [1.428, 1.346, 23.681], [4.959, 9.097, 21.328], [4.931, 8.067, 25.063], [10.099, 10.533, 21.822], [3.179, 9.36, 25.433], [8.429, 2.817, 25.06], [6.671, 1.039, 19.812], [8.145, 2.331, 20.464], [8.429, 4.075, 23.478], [6.684, 1.666, 25.488], [8.428, 8.068, 25.065], [10.178, 4.111, 25.435], [6.681, 0.23, 23.963], [3.211, 5.372, 21.857], [10.302, 5.754, 17.478], [10.321, 7.206, 18.93], [8.511, 9.047, 21.3], [6.664, 1.352, 17.913], [1.429, 2.819, 25.068], [6.716, 7.878, 21.713], [3.18, 5.481, 23.968], [10.174, 9.36, 25.436], [10.353, 8.108, 21.006], [5.248, 2.363, 20.488], [10.519, 6.391, 13.824], [3.057, 1.788, 18.155], [5.077, 3.906, 17.296], [8.289, 7.646, 19.656], [1.436, 10.274, 17.648], [1.812, 8.202, 19.221], [5.138, 7.747, 19.622], [7.123, 8.964, 17.646], [10.323, 8.328, 15.36], [5.923, 8.063, 13.505], [2.067, -0.016, 13.372], [1.498, 3.915, 18.162], [4.624, 0.666, 16.004], [1.961, 9.481, 15.481], [8.256, 3.548, 17.776], [8.616, 1.151, 15.454], [3.83, 5.75, 10.32], [6.827, 4.625, 13.052], [7.31, 4.467, 15.195], [9.581, 4.799, 15.234], [3.534, 7.263, 15.576]]}, "run_times": ["melt and quench of 2 cells with the learned potential PET-MAD, 64 runs (165 atoms): 2,137 to 5,387 s each on 4 vCPUs (AMD EPYC, Intel Xeon).", "r²SCAN relaxation, 121 runs (165 atoms): 129 to 1,321 s each on 16 vCPUs (AMD EPYC, Intel Xeon).", "HSE06 single point, 4 runs (165 atoms): 450 to 978 s each on 16 vCPUs (AMD EPYC, Intel Xeon)."]}